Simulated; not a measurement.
{"formula": "Cr(Se2O5)(HSeO3)", "space_group": "P2_1/c", "property": "Bader charges", "method": {"name": "r²SCAN+U (U = 1 eV on Cr), with Bader's analysis of the density", "program": "our DFT code", "known_error": "In our tests on over 100 crystals, our DFT code's and VASP's mean charges of an element differed by 0.01 e in the median, and by about 0.3 e at most, in perchlorates, where our DFT code's match a calculation with all the electrons."}, "notes": ["Sites are numbered by element in the order of the structure's list, and are given only where an element's atoms differ by 0.05 e or more.", "A Bader charge is not an oxidation state: in a salt it's usually smaller, and in an alloy it also counts how the atoms share the space.", "Our own script averages the atoms' charges, and gives any maximum of the density on a bond between two like atoms of a non-metal or metalloid to those atoms.", "The remaining notes are on the crystal's structure and ground state.", "In our tests on oxides, the gap in r²SCAN with a U missed measured ones by 0.5 eV on average, and was about as often too wide as too narrow.", "r²SCAN+U can choose the wrong magnetic order, or give one to a crystal that really has none."], "caution": "The crystal's structure or ground state is in some doubt; see the notes after the results.", "values": {"mean_charges_e": {"Cr": 1.94, "H": 0.65, "Se": 2.12, "O": -1.12}, "charges_of_unlike_sites_e": {"O1": -1.14, "O2": -1.13, "O3": -1.14, "O4": -1.11, "O5": -1.04, "O6": -1.11, "O7": -1.15, "O8": -1.13}, "mean_basin_volumes_Å3": {"Cr": 7.7, "H": 1.4, "Se": 15.9, "O": 15.0}}, "structure": {"cell": {"a": 7.41, "b": 12.703, "c": 10.429, "beta": 133.66}, "sites": [["Cr", "4e", 0.127, 0.1785, 0.4477], ["H", "4e", 0.4214, 0.1176, 0.0772], ["Se", "4e", 0.0056, 0.6334, 0.4214], ["Se", "4e", 0.2955, 0.0088, 0.7301], ["Se", "4e", 0.3466, 0.6991, 0.9408], ["O", "4e", 0.0896, 0.7055, 0.7237], ["O", "4e", 0.1067, 0.0963, 0.2768], ["O", "4e", 0.154, 0.6034, 0.1094], ["O", "4e", 0.1585, 0.2431, 0.1283], ["O", "4e", 0.3069, 0.6869, 0.5231], ["O", "4e", 0.3602, 0.0689, 0.6223], ["O", "4e", 0.4015, 0.0437, 0.0984], ["O", "4e", 0.4261, 0.2421, 0.0344]], "relaxed_in": "r²SCAN+U (U = 1 eV on Cr)", "starting_structure": "a calculated one from the Materials Project"}, "ground_state": {"method": "r²SCAN+U", "program": "our DFT code", "energy_above_hull_meV_per_atom": 0, "magnetic_order": "antiferromagnetic", "kind_of_order_is_decided_in_this_method": false}, "notes_on_the_results": {"notes": ["The remaining notes are on the crystal's structure and ground state.", "The magnetic order is undecided, since the lowest states are too close to rank with confidence.", "The gap depends on the order: in r²SCAN+U and on the same k-points, another state, with a net moment of 3.0 μB per formula unit, has a gap that is 0.15 eV narrower."]}, "run_times": {"this_property": ["Our DFT code, r²SCAN+U single point with Bader charges (52 atoms, 60 k-points, spin-polarised): 3.3 min on 16 vCPUs (AMD EPYC)."]}}